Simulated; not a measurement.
{"formula": "La3Cu2Si4", "space_group": "C2/m", "property": "plasma frequency and Fermi velocity", "method": {"name": "r²SCAN", "program": "The DFT code and BoltzTraP2 26.3.1", "known_error": "In our tests on 28 metals, its plasma frequencies missed the measured ones by 13% in the median and were mostly too high, most of all in the magnets Fe and FeSn, at 1.7 and 2.6 times the measured."}, "notes": ["BoltzTraP2 interpolated the bands from 845 irreducible k-points. The sums over the Fermi surface are at 300 K, without spin–orbit coupling. The plasma frequency is Drude's, unscreened. All electrons are taken to have one mean free path λ, which isn't calculated. Correlations that make electrons heavier are left out."], "caution": "The crystal's structure or ground state is in some doubt; see the notes after the results.", "values": {"plasma_frequency_eV": 3.03, "rms_fermi_velocity_1e5_m_per_s": 4.14, "resistivity_times_mean_free_path_1e-16_ohm_m2": 23.8, "lowest_plasma_frequency_eV": 2.13, "highest_plasma_frequency_eV": 3.75, "resistivity_times_mean_free_path_along_best_axis_1e-16_ohm_m2": 16.5, "resistivity_times_mean_free_path_along_worst_axis_1e-16_ohm_m2": 43.5}, "structure": {"cell": {"a": 11.487, "b": 4.119, "c": 8.518, "beta": 111.18}, "sites": [["La", "2a", 0, 0, 0], ["La", "4i", 0.3915, 0, 0.326], ["Cu", "4i", 0.3183, 0, 0.6855], ["Si", "4i", 0.1348, 0, 0.4089], ["Si", "4i", 0.2733, 0, 0.9388]], "relaxed_in": "r²SCAN", "starting_structure": "a calculated one from the Alexandria database"}, "ground_state": {"method": "r²SCAN", "program": "dft", "energy_above_hull_meV_per_atom": 112, "magnetic_order": "none"}, "notes_on_the_results": {"notes": ["The plasma frequency is 3.75 eV along b, 2.98 at 9° from [10−1] and 2.13 at 9° from [101], with a root mean square of 3.03. On their own k-mesh, these sums have 0.43 states per eV and atom at the Fermi level.", "The resistivity times λ is 16.5 × 10⁻¹⁶ Ω m² along b, 23.8 at 12° from [10−1] and 43.5 at 6° from [101], with a harmonic mean of 23.8.", "The remaining notes are on the crystal's structure and ground state.", "The crystal lies 112 meV per atom above another structure of this formula, one from Alexandria in space group C2/m too but with its atoms arranged differently."]}, "run_times": {"this_property": ["r²SCAN single point with band energies, 5 runs (9 atoms, 240 k-points): from 10 s (bands at 320 k-points) to 25 s (bands at 845 k-points) on 16 vCPUs, summing to 73 s.", "BoltzTraP2, band interpolation and Boltzmann transport, 3 runs (9 atoms, 5 bands): from 2 s (134 irreducible k-points) to 6 s (845 irreducible k-points) on 4 vCPUs (AMD EPYC), summing to 10 s.", "Together these used 20 vCPU-minutes."]}}